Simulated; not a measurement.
{"formula": "Cs2ZnCl4", "space_group": "Pnma", "property": "surface energy and band edges", "of": {"face": "(0 1 0)", "termination": "half a plane of Cl, with Cs2ZnCl2 at 1.84 Å and 2 Cl at 3.65 Å beneath it as cut"}, "method": {"name": "r²SCAN+rVV10 on a slab, with HSE06 for the band edges that are marked so", "program": "dft", "known_error": "In our tests on ten faces, ionisation energies were on average 0.4 eV off in HSE06 and 0.8 in r²SCAN, and up to 1.1 and 1.7 too low (MgO), and seven faces' affinities 0.3 and 0.4 eV off on average, and up to 0.9 and 1.2; the surface energy is untested."}, "notes": ["The band edges are the crystal's own, and leave out the face's states in the gap.", "The cut leaves half of one plane on each side, and a face that ends in a whole plane can have very different values.", "The cut breaks 16.2 Cs–Cl (3.44 to 3.73 Å) bonds per nm², for the two new faces together.", "The slab is bare and stoichiometric. A learned potential (PET-OMat) chose its cut and starting positions, from which r²SCAN+rVV10 relaxed it, with its middle held. A reconstruction may have been missed.", "The remaining notes are on the crystal's structure and ground state.", "The gap of a halide in r²SCAN+rVV10 is typically 25 to 35% too narrow, by our tests."], "caution": "The crystal's structure or ground state is in some doubt; see the notes after the results.", "structure": {"cell": {"a": 9.736, "b": 7.266, "c": 12.682}, "sites": [["Cs", "4c", 0.0255, 0.25, 0.1695], ["Cs", "4c", 0.3592, 0.25, 0.8978], ["Zn", "4c", 0.2613, 0.25, 0.5793], ["Cl", "4c", 0.1891, 0.25, 0.41], ["Cl", "4c", 0.4914, 0.25, 0.6046], ["Cl", "8d", 0.1699, -0.0028, 0.6544]], "relaxed_in": "r²SCAN+rVV10", "starting_structure": "a calculated one from the Materials Project", "slab": {"atoms": 84, "thickness_A": 21.8, "surface_cell": {"a": 9.74, "b": 12.68, "gamma": 90.0}}}, "values": {"surface_energy_J_per_m2": 0.22, "ionisation_energy_eV": 7.25, "electron_affinity_eV": 1.92, "ionisation_energy_hse06_eV": 7.86, "electron_affinity_hse06_eV": 1.7, "gap_at_face_eV": 5.06, "filled_surface_states_above_valence_top_eV": 0.28, "tensile_surface_stress_averaged_over_directions_N_per_m": 0.0, "outer_atoms_move_out_from_slab_middle_A": {"Cl": -0.12}}, "ground_state": {"method": "r²SCAN+rVV10", "program": "dft", "energy_above_hull_meV_per_atom": 0, "magnetic_order": "none"}, "notes_on_the_results": {"notes": ["The remaining notes are on the crystal's structure and ground state.", "Learned potentials relaxed some other structures of this formula and put them higher, and DFT didn't calculate them, so one may still be lower."]}, "run_times": {"this_property": ["The learned potential PET-OMat, first guess at the structure, which DFT may not use (28 atoms): 10 s on 4 vCPUs (Intel Xeon).", "The learned potential PET-OMat, screening and relaxations of candidate slabs, 3 runs (at most 128 atoms): from 1.8 min (1 face) to 8.4 min (13 faces) on 16 vCPUs (Intel Xeon), summing to 12 min.", "r²SCAN+rVV10 relaxation in a fixed cell, 8 runs (cell with vacuum): from 16 s (28 atoms, 6 k-points, 4 steps) to 83 s (84 atoms, 6 k-points, 5 steps) on 16 vCPUs, summing to 6.7 min.", "r²SCAN+rVV10 single point, 12 runs: from 12 s (28 atoms, 24 k-points) to 64 s (84 atoms, 6 k-points, cell with vacuum) on 16 vCPUs, summing to 5.8 min.", "r²SCAN+rVV10 single point, 3 runs (28 atoms): from 21 s (18 k-points) to 38 s (4 k-points, cell with vacuum) on 4 vCPUs (AMD EPYC), summing to 81 s.", "r²SCAN+rVV10 single point with band energies, 4 runs (cell with vacuum): from 66 s (56 atoms, 9 k-points, bands at 14 k-points) to 2.6 min (84 atoms, 6 k-points, bands at 14 k-points) on 16 vCPUs (AMD EPYC), summing to 6.8 min.", "r²SCAN+rVV10 single point with band energies, 2 runs (28 atoms, bands at 1 k-point): 18 s (8 k-points) and 22 s (12 k-points) on 4 vCPUs (Intel Xeon).", "HSE06 single point (28 atoms, 8 k-points): 19 s on 32 vCPUs (Intel Xeon).", "HSE06 single point, 4 runs (cell with vacuum): from 41 s (28 atoms, 4 k-points) to 1.7 min (56 atoms, 2 k-points) on 16 vCPUs (AMD EPYC), summing to 4.8 min.", "Together these used 10 vCPU-hours.", "These runs were for 4 cuts of its faces together."]}}